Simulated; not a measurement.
{"guest": "O", "face": "Ru(10-11)", "about": "O on the face and between the atoms under it. That bears on whether it gathers at the face of a growing film of Ru, or is buried in it. The face was cut from the crystal with a = 2.71, c = 4.28 Å.", "coverage": "3 O atoms in the cell, or 4.5 on each nm². One goes under the face while the others stay on their sites.", "method": "Plane-wave PAW DFT in VASP 6.6.1, with its usual datasets at 450 eV. rev-vdW-DF2 made the structures, from the proposals of the learned potential PET-MAD. RPBE, BEEF-vdW and r²SCAN+rVV10 are single points on those, with all lengths scaled to each one's own lattice. The face is an ideal one, in a small cell with no other defect, and energies are electronic unless they say otherwise. The slab is Ru60, 10.5 Å thick with its lowest 20 atoms held, in a cell of 0.66 nm² by 24.1 Å. Its k-mesh is 3×3 for structures and 4×4 shifted for energies, which are extrapolated from a Gaussian smearing of 0.2 eV, and have a dipole correction. The slab's runs have no spin, and each state was tested for a magnet from one start in rev-vdW-DF2. Against rev-vdW-DF2's, lengths are +0.9% in RPBE, +0.8% in BEEF-vdW, -0.3% in r²SCAN+rVV10. A depth is measured from the surface that a ball of radius 4 Å traces as it rolls over the film's nuclei. An atom is on the face where that is negative, shallow down to 2.15 Å, and deep from there to 4.3 Å.", "search": "PET-MAD relaxed 64 layers on the lone atom's sites, and DFT 3 of them. The layer is the lowest whose atoms all stay apart and on the face. The atom that goes under is PET-MAD's most weakly bound, among those whose removal moves no other by over 0.9 Å, if there are any. PET-MAD relaxed 480 starts of that atom, on the face and under it, and found 59 minima that leave the other atoms on their sites. DFT relaxed the lowest few of each zone. A zone's state is the lowest that ended there. Any structure in which whole planes of the film had slid was set aside, even if lower, since these values are for the unfaulted film. PET-MAD then tried 96 bands between near minima, and 48 pushes of the atom. A top is the highest saddle that DFT converged on the lowest route that was found between two states, and was followed down on both sides. A route may begin at any site on the face whose depth is less than −0.8 Å, since moves along the face are taken to be easier. A lower state or route may exist, and a hop this near the face needn't have the bulk's barrier.", "known_errors": ["Our check against measurements, mostly quoted ones, had only lone atoms in pure metals, with no halogen and only two on a lattice site. It added the interstitials' zero-point energies. For the deepest H's energy against the enthalpy of solution in the bulk, in 14 cases (H), rev-vdW-DF2 was off by a mean 0.11 eV (24% of their mean size), and by 21% in the changes between them, which met our mark. The first figure is 42% in RPBE, 52% in BEEF-vdW and 23% in r²SCAN+rVV10. For the face's state against the deepest, beside the enthalpy of segregation, in 15 cases (C, S, Si and H), rev-vdW-DF2 was off by a mean 0.29 eV (23% of their mean size), and by 56% in the changes between them, which missed our mark. The first figure is 25% in RPBE, 25% in BEEF-vdW and 30% in r²SCAN+rVV10. Those on a lattice site were off by 0.70 eV (50%) and 0.75 eV (79%), against measurements that we had marked beforehand as weak.", "For the barriers against measured ones, most of which are of diffusion in the bulk and were set beside the inner hop's, in 15 cases (C, H, N and O), rev-vdW-DF2 was off by a mean 0.24 eV (18% of their mean size), and by 34% in the changes between them, which missed our mark. The first figure is 17% in RPBE, 19% in BEEF-vdW and 19% in r²SCAN+rVV10.", "In random samples, the differences between a case's states and tops moved by a mean 0.01 eV (1% of their mean size) and at most 0.10 eV, in 174 cases, with two more k-points each way in rev-vdW-DF2. Lone atoms' formation energies then moved by a mean 0.01 eV (1% of their mean size) and at most 0.14 eV, in 171 cases. The Bader charges' grid wasn't tested.", "Our DFT code, a second code with its own datasets, differed on the energies between states and tops by a mean 0.02 eV (1% of their mean size) and at most 0.14 eV, in 122 cases, and in r²SCAN+rVV10 by a mean 0.02 eV (1% of their mean size) and at most 0.15 eV, in 122 cases. It didn't repeat the formation energies.", "On lattice sites, a larger slab moved those differences in rev-vdW-DF2 by a mean 0.11 eV (13% of their mean size) and at most 0.53 eV, in 18 cases, and the formation energies by a mean 0.09 eV (5% of their mean size) and at most 0.59 eV, in 20 cases.", "Between the atoms, a larger slab moved those differences in rev-vdW-DF2 by a mean 0.08 eV (4% of their mean size) and at most 0.37 eV, in 9 cases, and the formation energies by a mean 0.05 eV (4% of their mean size) and at most 0.20 eV, in 9 cases.", "With three times the starts, on the same potential, 1 of 119 states and 1 of 15 tops were new or over 0.05 eV lower."], "states": {"on the face": {"mean_formation_energy_eV": {"from": "H2O less H2, in the gas", "rev-vdW-DF2": -0.59, "RPBE": -0.19, "BEEF-vdW": -0.37, "r²SCAN+rVV10": -0.59, "range": "0.40 eV, 92% of their mean size", "signs": "agree"}, "in_rev-vdW-DF2": {"depth_Å": -1.62, "height_over_the_clean_face's_outermost_atoms_Å": 1.16, "nearest_neighbours_Å": {"Ru": [2.0, 2.04, 2.04]}, "nearest_other_guest_Å": 4.14, "bader_charge_e": -0.8, "largest_move_of_a_film_atom_Å": 0.09, "strain_energy_of_the_film_without_its_guests_on_the_structures_mesh_eV": 0.24, "wavenumbers_cm-1": "286 331 529", "it_and_its_neighbours_Å": "O 0.00 0.00 1.16; Ru 0.96 1.33 0.01; Ru 0.68 -1.29 -0.27; Ru -1.44 0.23 -0.27; O -2.89 2.96 1.27; O 3.72 -1.80 1.27"}}, "shallow": {"energy_over_that_on_the_face_eV": {"rev-vdW-DF2": 2.7, "RPBE": 2.79, "BEEF-vdW": 2.66, "r²SCAN+rVV10": 2.69, "range": "0.13 eV, 5% of their mean size", "signs": "agree"}, "in_rev-vdW-DF2": {"depth_Å": 0.51, "height_over_the_clean_face's_outermost_atoms_Å": -0.72, "nearest_neighbours_Å": {"Ru": [1.89, 1.91, 1.96, 1.99]}, "nearest_other_guest_Å": 3.47, "bader_charge_e": -0.94, "largest_move_of_a_film_atom_Å": 0.57, "strain_energy_of_the_film_without_its_guests_on_the_structures_mesh_eV": 2.1, "wavenumbers_cm-1": "483 572 691", "it_and_its_neighbours_Å": "O 0.00 0.00 -0.72; Ru 0.99 1.40 0.09; Ru -0.93 -1.29 0.33; Ru 1.00 -1.05 -2.05; Ru -1.34 0.65 -2.04; O -2.60 -0.98 1.35; O 1.87 2.66 1.38"}}, "deep": {"energy_over_that_on_the_face_eV": {"rev-vdW-DF2": 3.86, "RPBE": 3.9, "BEEF-vdW": 3.82, "r²SCAN+rVV10": 3.9, "range": "0.08 eV, 2% of their mean size", "signs": "agree"}, "in_rev-vdW-DF2": {"depth_Å": 3.02, "height_over_the_clean_face's_outermost_atoms_Å": -3.51, "nearest_neighbours_Å": {"Ru": [1.89, 1.92, 1.92, 1.92]}, "nearest_other_guest_Å": 5.77, "bader_charge_e": -0.92, "largest_move_of_a_film_atom_Å": 0.37, "strain_energy_of_the_film_without_its_guests_on_the_structures_mesh_eV": 2.14, "wavenumbers_cm-1": "594 615 724", "it_and_its_neighbours_Å": "O 0.00 0.00 -3.51; Ru -0.94 -1.30 -4.51; Ru 1.86 0.02 -3.99; Ru -0.09 -0.10 -1.60; Ru -0.58 1.77 -4.00; O 2.73 1.49 1.35; O 0.96 -3.39 1.36"}}}, "barriers": {"rates": "By transition-state theory for one atom, at kT/h over the highest in free energy of the top and the two states, with no tunnelling or count of equivalent paths. Only that atom vibrates, harmonically and as in rev-vdW-DF2, with modes under 50 cm⁻¹ raised to that. At a top it has the two modes across its own motion.", "°C": [200, 300, 400], "from the face to the shallow state": {"route": "PET-MAD's route has 1 saddle. DFT tried the tops of 2 routes.", "inward": {"barrier_eV": {"rev-vdW-DF2": 3.06, "RPBE": 3.08, "BEEF-vdW": 2.95, "r²SCAN+rVV10": 3.08, "range": "0.13 eV, 4% of their mean size"}, "rev-vdW-DF2_zero_point_change_to_the_top_eV": 0.01, "rev-vdW-DF2_prefactor_at_300_°C_per_s": "4.2e+12", "log10_rate_constant_per_s": {"rev-vdW-DF2": [-20.0, -14.3, -10.3], "RPBE": [-20.3, -14.5, -10.5], "BEEF-vdW": [-18.9, -13.4, -9.5], "r²SCAN+rVV10": [-20.2, -14.5, -10.5], "range": [1.4, 1.1, 1.0]}}, "outward": {"barrier_eV": {"rev-vdW-DF2": 0.36, "RPBE": 0.29, "BEEF-vdW": 0.29, "r²SCAN+rVV10": 0.39, "range": "0.10 eV, 30% of their mean size"}, "rev-vdW-DF2_zero_point_change_to_the_top_eV": -0.03, "rev-vdW-DF2_prefactor_at_300_°C_per_s": "8.7e+12", "log10_rate_constant_per_s": {"rev-vdW-DF2": [9.4, 10.1, 10.5], "RPBE": [10.1, 10.6, 11.0], "BEEF-vdW": [10.1, 10.7, 11.0], "r²SCAN+rVV10": [9.1, 9.8, 10.3], "range": [1.0, 0.9, 0.7]}}, "top_in_rev-vdW-DF2": {"depth_Å": 0.02, "height_over_the_clean_face's_outermost_atoms_Å": -0.37, "nearest_neighbours_Å": {"Ru": [1.88, 1.89, 1.97]}, "nearest_other_guest_Å": 3.56, "bader_charge_e": -0.95, "largest_move_of_a_film_atom_Å": 0.56, "strain_energy_of_the_film_without_its_guests_on_the_structures_mesh_eV": 2.17, "wavenumbers_cm-1": "534 695", "it_and_its_neighbours_Å": "O 0.00 0.00 -0.37; Ru -1.34 -1.05 0.43; Ru 0.65 1.73 0.04; Ru 0.69 -0.73 -2.06; O -3.02 -0.71 1.37; O 1.51 2.95 1.33"}, "minima_on_its_two_sides_in_rev-vdW-DF2": {"outer": {"is": "on the face", "depth_Å": -1.46, "eV_against_the_top_on_the_structures_mesh": -2.88}, "inner": {"is": "shallow", "depth_Å": 0.51, "eV_against_the_top_on_the_structures_mesh": -0.35}}}, "from the shallow state to the deep state": {"route": "PET-MAD's route has 5 saddles, of which DFT tried the highest 4. DFT tried the tops of 2 routes.", "inward": {"barrier_eV": {"rev-vdW-DF2": 2.63, "RPBE": 2.55, "BEEF-vdW": 2.53, "r²SCAN+rVV10": 2.78, "range": "0.25 eV, 10% of their mean size"}, "rev-vdW-DF2_zero_point_change_to_the_top_eV": -0.03, "rev-vdW-DF2_prefactor_at_300_°C_per_s": "8.2e+12", "log10_rate_constant_per_s": {"rev-vdW-DF2": [-14.8, -9.9, -6.5], "RPBE": [-14.0, -9.3, -5.9], "BEEF-vdW": [-13.7, -9.0, -5.8], "r²SCAN+rVV10": [-16.4, -11.3, -7.6], "range": [2.7, 2.3, 1.8]}}, "outward": {"barrier_eV": {"rev-vdW-DF2": 1.47, "RPBE": 1.44, "BEEF-vdW": 1.37, "r²SCAN+rVV10": 1.57, "range": "0.20 eV, 14% of their mean size"}, "rev-vdW-DF2_zero_point_change_to_the_top_eV": -0.04, "rev-vdW-DF2_prefactor_at_300_°C_per_s": "9.5e+12", "log10_rate_constant_per_s": {"rev-vdW-DF2": [-2.3, 0.4, 2.3], "RPBE": [-2.0, 0.6, 2.5], "BEEF-vdW": [-1.2, 1.3, 3.1], "r²SCAN+rVV10": [-3.4, -0.5, 1.5], "range": [2.2, 1.8, 1.6]}}, "top_in_rev-vdW-DF2": {"depth_Å": 2.43, "height_over_the_clean_face's_outermost_atoms_Å": -2.61, "nearest_neighbours_Å": {"Ru": [1.87, 1.9, 1.91]}, "nearest_other_guest_Å": 4.19, "bader_charge_e": -0.94, "largest_move_of_a_film_atom_Å": 0.39, "strain_energy_of_the_film_without_its_guests_on_the_structures_mesh_eV": 2.3, "wavenumbers_cm-1": "577 719", "it_and_its_neighbours_Å": "O 0.00 0.00 -2.61; Ru -0.52 -0.76 -4.24; Ru -0.71 1.67 -2.03; Ru 1.82 -0.16 -2.04; O 0.72 0.97 1.40; O -1.11 -3.87 1.34"}, "minima_on_its_two_sides_in_rev-vdW-DF2": {"outer": {"is": "shallow", "depth_Å": 1.88, "eV_against_the_top_on_the_structures_mesh": -0.99}, "inner": {"is": "deep", "depth_Å": 2.93, "eV_against_the_top_on_the_structures_mesh": -1.43}}}}, "run_times": ["rev-vdW-DF2 single points on a crystal at several volumes in VASP (2 atoms): 370 s on 16 vCPUs (AMD EPYC).", "RPBE single points on a crystal at several volumes in VASP (2 atoms): 45 s on 16 vCPUs (AMD EPYC).", "BEEF-vdW single points on a crystal at several volumes in VASP (2 atoms): 384 s on 16 vCPUs (AMD EPYC).", "r²SCAN+rVV10 single points on a crystal at several volumes in VASP (2 atoms): 132 s on 16 vCPUs (AMD EPYC).", "a search with the learned potential PET-MAD, 9 runs (60 to 63 atoms): 18 to 2,830 s each on 16 vCPUs (AMD EPYC, Intel Xeon).", "rev-vdW-DF2 relaxation of a slab in VASP, with the learned potential PET-MAD choosing the steps, 18 runs (60 to 63 atoms): 1,267 to 6,998 s each on 16 vCPUs (AMD EPYC, Intel Xeon).", "rev-vdW-DF2 single point on a slab in VASP, with Bader's charges by critic2, 10 runs (60 to 63 atoms): 719 to 2,141 s each on 16 vCPUs (AMD EPYC, Intel Xeon).", "RPBE, BEEF-vdW and r²SCAN+rVV10 single points on a slab in VASP, 6 runs (60 to 63 atoms): 3,123 to 8,006 s each on 16 vCPUs (AMD EPYC, Intel Xeon).", "rev-vdW-DF2 test for spin in VASP (60 atoms): 2,128 s on 16 vCPUs (Intel Xeon).", "rev-vdW-DF2 test for spin, force constants of a guest, and single point without it in VASP, 5 runs (63 atoms): 4,554 to 7,317 s each on 16 vCPUs (AMD EPYC, Intel Xeon).", "rev-vdW-DF2 search for a saddle in VASP, with the learned potential PET-MAD choosing the steps, 7 runs (63 atoms): 1,525 to 4,224 s each on 16 vCPUs (AMD EPYC, Intel Xeon).", "rev-vdW-DF2 relaxations from a saddle's two sides in VASP, with the learned potential PET-MAD choosing the steps, 2 runs (63 atoms): 3,362 to 6,077 s each on 16 vCPUs (Intel Xeon).", "rev-vdW-DF2 band between two minima in VASP, with the learned potential PET-MAD choosing the steps (63 atoms): 19,528 s on 32 vCPUs (AMD EPYC).", "rev-vdW-DF2 relaxation of a molecule, and its single points in four functionals, in VASP, 2 runs (2 to 3 atoms): 132 to 209 s each on 16 vCPUs (AMD EPYC)."]}